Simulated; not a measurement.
{"formula": "NbSi2", "space_group": "P6_222", "property": "relaxed structure and ground state", "method": {"name": "SCAN", "program": "VASP 6.6.1", "in_general": "The crystal is relaxed with density functional theory in VASP, a plane-wave PAW code, using SCAN, a meta-GGA functional, with spin. DFT starts from a learned potential's guess (PET-MAD or PET-OMat) where that lies near the starting structure, and from the starting structure too where the guess goes far. A few collinear magnetic orders are tried wherever a moment survives, and the relaxation keeps the starting symmetry unless such an order lowers it. All this is at 0 K, for perfectly ordered crystals, without zero-point energy, spin–orbit coupling, a Hubbard U or long-range dispersion forces. VASP gives the energies, forces and stresses, and our own optimiser moves the atoms and the cell, with the stress corrected for the finite cutoff."}, "values": {"volume_Å3_per_atom": 14.51, "density_g_per_cm3": 5.69, "formation_energy_eV_per_atom": -0.516, "band_gap_eV": 0.0, "magnetic_order": "none"}, "structure": {"cell": {"a": 4.794, "c": 6.562}, "sites": [["Nb", "3c", 0.5, 0, 0], ["Si", "6i", 0.1585, 0.317, 0]], "relaxed_in": "SCAN", "starting_structure": "a measured one from the Crystallography Open Database", "before_relaxation": {"space_group": "P6_222", "cell": {"a": 4.797, "c": 6.592}, "sites": [["Nb", "3c", 0.5, 0, 0], ["Si", "6i", 0.1593, 0.3186, 0]]}}, "measured": ["Measured at an unlisted temperature: a = 4.797 Å and c = 6.592 Å (Materials Research Society Symposia Proceedings 646 N4.3.1, 2001; COD 1532204). The relaxed volume is 0.6% smaller. In the measured cell, the relaxed fractional coordinates put every atom within 0.01 Å of its measured place."], "notes_on_the_results": {"notes": ["Relaxed NbSi₂: space group P6_222, 9 atoms in the primitive cell, 14.51 Å³ per atom, 5.69 g/cm³", "Neighbours: Nb has 10 Si (4 at 2.61, 4 at 2.73 and 2 at 2.84 Å) and 4 Nb at 3.25 Å. Si has 5 Si (2 at 2.55, 1 at 2.63 and 2 at 2.84 Å) and 5 Nb (2 at 2.61, 2 at 2.73 and 1 at 2.84 Å).", "Formation energy: −0.516 eV per atom, from bcc Nb (space group Im-3m) and Si (space group Fd-3m).", "Magnetism: no moments. No lower state came from starting with parallel spins.", "Band gap (SCAN): none, so it is a metal. The density of states at the Fermi level, averaged over about 0.1 eV, is 0.35 per eV per atom."]}, "run_times": {"this_calculation": ["VASP, SCAN single point, 4 runs (9 atoms): from 67 s (245 k-points, light settings) to 7.3 min (245 k-points, spin-polarised, light settings) on 4 vCPUs, summing to 14 min.", "The learned potential PET-OMat, finite-difference Hessian to precondition DFT's relaxation (9 atoms): 9 s on 4 vCPUs (AMD EPYC).", "VASP, SCAN relaxation (9 atoms, 245 k-points, 4 steps): 4.7 min on 4 vCPUs (Intel Xeon).", "VASP, SCAN single point with band energies (9 atoms, 384 k-points, bands at 100 k-points): 5.8 min on 4 vCPUs (AMD EPYC).", "Together these used 1.7 vCPU-hours."]}}